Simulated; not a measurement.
{"formula": "K6Na2MnW6O24·12H2O", "space_group": "R-3m", "property": "effective masses", "method": {"name": "r²SCAN+U without spin–orbit coupling or phonons, as the bare bands' conductivity masses, averaged over each edge's carriers at 300 K", "program": "The DFT code and BoltzTraP2 26.3.1"}, "notes": ["A carrier's mass is the harmonic mean over directions.", "The distance to the next band is the least at one k-point, among the states within 0.1 eV of the edge.", "A density-of-states mass is that of one band with both spins which would hold as many carriers.", "The moments are held in their order, which a real crystal may have lost at 300 K. Another order, even of nearly the same energy, can halve or double a heavy mass.", "Values are capped at 50 mₑ. A heavier mass is only rough, and the interpolation's noise can make it far too light.", "These masses can depend strongly on the U, and with the same U two codes differed by a quarter in one of our tests. Real carriers in such a crystal may hop as small polarons, which are left out.", "Coordinates of k are in the reciprocal axes of the conventional cell.", "The remaining notes are on the crystal's structure and ground state.", "In our tests on oxides, the gap in r²SCAN with a U missed measured ones by 0.5 eV on average, and was about as often too wide as too narrow.", "r²SCAN+U can choose the wrong magnetic order, or give one to a crystal that really has none."], "caution": "Some of these results are doubtful; see the notes after them.", "structure": {"cell": {"a": 13.043, "c": 18.267}, "sites": [["K", "18h", 0.1443, 0.8557, 0.1882], ["Na", "6c", 0, 0, 0.2661], ["Mn", "3a", 0, 0, 0], ["W", "18f", 0.2449, 0, 0], ["O", "18h", 0.0746, 0.9254, 0.0517], ["O", "18h", 0.0904, 0.9096, 0.33], ["O", "18h", 0.0884, 0.9116, 0.804], ["O", "18h", 0.1447, 0.8553, 0.945], ["O", "36i", 0.0226, 0.3895, 0.2656], ["H", "18h", 0.0985, 0.9015, 0.8556], ["H", "18h", 0.1261, 0.8739, 0.7774], ["H", "36i", 0.0442, 0.2077, 0.3575]], "relaxed_in": "r²SCAN+U (U = 1.7 eV on Mn and 3 eV on W)", "starting_structure": "a measured one from the Crystallography Open Database"}, "values": {"electron_mass_mₑ": "over 50", "electron_masses_by_direction_mₑ": {"in the ab plane": "over 50", "along c": "over 50"}, "electron_density_of_states_mass_mₑ": 15, "effective_density_of_conduction_states_at_300_K_per_cm3": 1.5e+21, "conduction_bottom_at": "zone-boundary point k = (0, 0.5, 1)", "distance_to_the_next_conduction_band_of_its_spin_eV": 0.0, "distance_to_the_conduction_bottom_of_the_other_spin_eV": 0.74, "hole_mass_mₑ": 13, "hole_masses_by_direction_mₑ": {"in the ab plane": 15, "along c": 10}, "hole_density_of_states_mass_mₑ": 4.1, "effective_density_of_valence_states_at_300_K_per_cm3": 2.1e+20, "valence_top_at": "Γ", "distance_to_the_next_valence_band_of_its_spin_eV": 0.14, "distance_to_the_valence_top_of_the_other_spin_eV": 0.08}, "ground_state": {"method": "r²SCAN+U", "program": "dft", "energy_above_hull_meV_per_atom": 0, "magnetic_order": "ferromagnetic", "kind_of_order_is_decided_in_this_method": false}, "notes_on_the_results": {"notes": ["Electrons, whose edge lies at the zone-boundary point k = (0, 0.5, 1): 370 mₑ in the ab plane and 380 along c, with a harmonic mean of 370. Their density-of-states mass, that of one band with both spins which would hold as many carriers as all their valleys do, is 15.3 mₑ. At the edge's own wavevector, the next band of its spin lies 0.02 eV higher. Among the states within 0.1 eV of the edge, that vertical distance falls to zero. The other spin's edge lies about 0.74 eV higher.", "The interpolation failed our checks on a uniform k-mesh of 80 points, so these masses are from one of 175, with any finer points near the band edges.", "The remaining notes are on the crystal's structure and ground state.", "The magnetic order is undecided, since the lowest states are too close to rank with confidence. The spins lie 9.7 Å or more apart and hardly couple, so they would be paramagnetic at all but the lowest temperatures."], "on_the_method": {"known_error": "We have no test on magnets or on bands as narrow as its electrons' and holes', whose masses depend strongly on the functional and the U, and whose real carriers often hop as small polarons."}}, "run_times": {"this_property": ["r²SCAN+U single point with band energies, 12 runs (75 atoms, 50 k-points, spin-polarised): from 37 s (bands at 26 k-points) to 10 min (bands at 160 k-points) on 16 vCPUs, summing to 50 min.", "BoltzTraP2, band interpolation and Boltzmann transport, 2 runs (75 atoms, 8 bands): 2 s (17 irreducible k-points) and 3 s (85 irreducible k-points) on 4 vCPUs (AMD EPYC).", "Together these used 13 vCPU-hours."]}}